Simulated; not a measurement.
{"formula": "MgIn2S4", "space_group": "Pnma", "property": "relaxed structure and formation energy", "method": {"name": "r²SCAN", "program": "dft", "known_error": "On compounds other than oxides and halides in our tests, it missed measured formation enthalpies by 0.06 eV per atom and volumes by 1.6% on average. Its competing phases and elements may have used any of our builds. Put on one zero, their energies agreed within 0.13 meV per atom in nine of ten, but about one magnetic run in fifty ended in another state."}, "notes": ["A learned potential took the relaxation's first steps, and DFT finished it. No distortion of lower symmetry was looked for, except any that an order of spins or orbitals brings, so the crystal may be unstable against one.", "The hull is built from a list of measured and predicted phases of these elements, in the same method. Most of those were relaxed by a learned potential and then loosely by DFT, which in a few left the potential's cell as it was.", "A label such as In1 counts that element's sites, in the structure's order.", "The formation energy is relative to hcp Mg, tetragonal In and orthorhombic S₈.", "The gap in r²SCAN is typically 20 to 30% too narrow, by our tests."], "values": {"formation_energy_eV_per_atom": -1.019, "energy_above_hull_meV_per_atom": 27, "cohesive_energy_eV_per_atom": 3.64, "band_gap_eV": 2.24, "gap_is_direct": true, "least_direct_gap_eV": 2.24, "density_g_per_cm3": 4.02, "volume_Å3_per_atom": 22.53, "magnetic_order": "none", "dimensions_of_bonding": 3, "is_polar": false, "nearest_neighbours_Å": {"In–S": 2.42, "Mg–S": 2.56}, "neighbours": {"Mg": "6 S at 2.56 to 2.80 Å [MgS₆ octahedron, angles 81 to 100°]", "In1": "6 S (2 at 2.59, 2 at 2.64 and 2 at 2.67 Å) [InS₆ octahedron, angles 83 to 97°]", "In2": "4 S (1 at 2.42, 2 at 2.46 and 1 at 2.50 Å) [InS₄ tetrahedron, angles 97 to 120°]", "S1": "3 In (1 at 2.50 and 2 at 2.67 Å) and 1 Mg at 2.56 Å", "S2": "3 In (1 at 2.42 and 2 at 2.59 Å) and 1 Mg at 2.57 Å", "S3": "2 In at 2.46 and 2.64 Å and 2 Mg at 2.63 and 2.80 Å"}, "shortest_distances_of_other_pairs_Å": {"In–In": 3.55, "Mg–In": 3.56}, "lowest_mixture_of_other_formulas": [{"formula": "Mg9In26S48", "space_group": "Cm", "share_of_atoms": 0.912, "formation_energy_eV_per_atom": -0.974, "structure_is_from": "the Materials Project"}, {"formula": "MgS", "space_group": "Fm-3m", "share_of_atoms": 0.088, "formation_energy_eV_per_atom": -1.677, "structure_is_from": "the Materials Project"}], "energy_above_that_mixture_meV_per_atom": 17}, "measured": ["Measured on MgIn2S4 (spinel, Fd-3m): density 4.132 g/cm³ (X-ray density).", "Measured on MgIn2S4 (Fd-3m): volume 21.80 Å³/atom (diffraction)."], "structure": {"cell": {"a": 12.9, "b": 7.681, "c": 6.367}, "sites": [["Mg", "4c", 0.2283, 0.25, 0.4926], ["In", "4a", 0, 0, 0], ["In", "4c", 0.4031, 0.25, 0.9254], ["S", "4c", 0.0762, 0.25, 0.7515], ["S", "4c", 0.4048, 0.25, 0.3054], ["S", "8d", 0.1689, 0.001, 0.2354]], "relaxed_in": "r²SCAN", "before_relaxation": {"source": "a calculated one from the Alexandria database", "space_group": "Pnma", "cell": {"a": 12.982, "b": 7.75, "c": 6.406}, "sites": [["Mg", "4c", 0.2282, 0.25, 0.493], ["In", "4a", 0, 0, 0], ["In", "4c", 0.4032, 0.25, 0.9253], ["S", "4c", 0.0764, 0.25, 0.7515], ["S", "4c", 0.4039, 0.25, 0.3064], ["S", "8d", 0.1693, 0.0005, 0.2354]]}}, "notes_on_the_results": {"notes": ["Through its 6 S, Mg shares edges with 3 In, and corners with 4 Mg (Mg–S–Mg 135°) and 8 In. Through its 6 S, In1 shares edges with 2 Mg and 4 In, and corners with 4 Mg and 2 In (In–S–In 119°). Through its 4 S, In2 shares edges with 1 Mg and 2 In, and corners with 4 Mg and 2 In (In–S–In 119°).", "The crystal lies 27 meV per atom above another structure of this formula, one from the Materials Project in space group Fd-3m. That structure has a formation energy of −1.046 eV per atom and 22.5 Å³ per atom, and is listed with 14 atoms in its primitive cell. On its own mesh of k-points, that structure's gap is 2.2 eV in r²SCAN. The Materials Project or the COD lists a sample in that space group.", "No moments survive from a start with parallel spins.", "The band gap is direct, at Γ."]}, "run_times": {"relaxation_and_ground_state": ["The learned potential PET-MAD, first guess at the structure, which DFT may not use (28 atoms): 12 s on 4 vCPUs (AMD EPYC).", "r²SCAN single point (28 atoms, 18 k-points, spin-polarised): 26 s on 4 vCPUs (Intel Xeon).", "r²SCAN single point (28 atoms, 72 k-points): 15 s on 16 vCPUs (Intel Xeon).", "r²SCAN relaxation (28 atoms, 18 k-points, 5 steps): 10 s on 16 vCPUs (AMD EPYC).", "r²SCAN single point with band energies (28 atoms, 18 k-points, bands at 36 k-points): 15 s on 16 vCPUs (Intel Xeon).", "r²SCAN single point with band energies (28 atoms, 18 k-points, bands at 4 k-points): 13 s on 4 vCPUs (Intel Xeon).", "Together these used 14 vCPU-minutes."]}}